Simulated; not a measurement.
{"material": "amorphous Sm₀.₉Ga₀.₁O₁.₅ on GaN", "family": "amorphous insulators on GaN and silicon carbide", "design": {"channel": "GaN", "host": "Sm", "guest": "Ga", "share": 0.1, "nitrogen": 0}, "what": "one periodic stack of amorphous Sm₀.₉Ga₀.₁O₁.₅ and GaN(0001), with two interfaces", "formula": "Ga124Sm36H18N120O69", "method": "Quenched from the melt with the learned potential PET-MAD, and partly relaxed in r²SCAN (our DFT code) with the channel's inner planes held. The barriers use this stack's line-up, HSE06 edges for the channel, and dielectric-dependent PBE0 edges for the vibrating glass. The channel is two mirrored halves, whose backs are capped with hydrogen and face each other across a gap.", "check_against_measurements": {"summary": "Barriers for holes were compared with 18 photoemission values from three groups, mostly of simple oxides on GaN. A change of insulator within one group's values was 0.63 eV off, against 1.03 eV for predicting no change, but among the metal oxides alone it was hardly better than predicting no change. Barriers for electrons failed the same check (1.6 eV off, no better than no change), and oxynitrides, the interface's own dipole and the other properties are unchecked.", "properties": {"barrier for holes": {"bar": "missed, with an error in a change of 0.63 eV, where 0.5 was allowed and predicting no change gives 1.03", "least_change_taken_as_resolved": "0.65 eV"}}, "failed": {"barrier for electrons": "an error in a change of 1.63 eV, against a bar of 0.50 and 1.60 for predicting no change"}}, "known_limit": "Against 12 measured cases on GaN and SiC, ten of this method's conduction edges were within about 0.8 eV, as often high as low. MgO's was about 3 eV too low, and that of an oxide of Al and Ti 1.5 eV too high. So a change in the barrier for electrons between insulators was no better than predicting none. Where our DFT code holds a lanthanide's 4f shell in the core, it uses pslibrary's PAW files with an added f projector. That projector was set by agreement with VASP, so a repeat in VASP isn't wholly independent.", "caveats": ["The learned potential treated Sm as Y. DFT has Sm with its 4f shell in the core, so the edges leave out any 4f levels.", "By our own rule, a cell is partly crystallised if its cations' strongest Bragg peak is over half a perfect crystal's. Glassy ones have 0.15 to 0.4 of it, and some lie between.", "The hybrid's gaps of these glasses can miss those of real films by about 2 eV either way. Silica's is 9.9 eV against a measured 8.9 (Afanas'ev and Stesmans, 2000), and MgO's barriers on GaN are 2.3 eV for holes and 0.1 for electrons, against a measured 1.2 and 2.8 (Supardan and colleagues, 2019)."], "quench_ps": 13.8, "partly_crystallised": false, "strongest_bragg_peak_of_the_cations": 0.381, "barriers_ev": {"electrons": 1.376, "holes": 0.772}, "r2scan_gap_at_one_k_point_ev": 2.382, "largest_force_left_ev_angstrom": 0.284, "structure_from_learned_potential": {"lattice_angstrom": [[9.567, 5.524, 0.0], [-9.567, 5.524, 0.0], [0.0, 0.0, 45.756]], "sites_fractional": [["Ga", 0.9958, 0.4993, 0.6144], ["Ga", 0.1761, 0.8296, 0.618], ["Ga", 1.0, 0.9962, 0.6037], ["Ga", 0.1641, 0.3328, 0.6136], ["Ga", 0.3387, 0.6565, 0.6144], ["Ga", 0.3294, 0.1681, 0.6142], ["Ga", 0.5109, 0.5037, 0.6138], ["Ga", 0.6696, 0.8401, 0.6108], ["Ga", 0.4983, 0.9955, 0.6151], ["Ga", 0.6609, 0.3194, 0.6141], ["Ga", 0.8348, 0.6651, 0.6163], ["Ga", 0.8417, 0.1698, 0.6118], ["N", 0.1704, 0.6634, 0.601], ["N", 0.3328, 0.0003, 0.6011], ["N", 0.1648, 0.1666, 0.5982], ["N", 0.3376, 0.4923, 0.5991], ["N", 0.4967, 0.8303, 0.5991], ["N", 0.4994, 0.3304, 0.5998], ["N", 0.6741, 0.6724, 0.5994], ["N", 0.8381, 0.0034, 0.5963], ["N", 0.667, 0.1581, 0.5993], ["N", 0.826, 0.4957, 0.6002], ["N", 0.006, 0.8295, 0.6013], ["N", 0.0035, 0.339, 0.5982], ["Ga", 0.1674, 0.6659, 0.5578], ["Ga", 0.3331, 0.9996, 0.5578], ["Ga", 0.169, 0.1694, 0.5554], ["Ga", 0.3343, 0.4994, 0.5568], ["Ga", 0.4984, 0.833, 0.5566], ["Ga", 0.5003, 0.3333, 0.557], ["Ga", 0.6677, 0.6668, 0.5568], ["Ga", 0.8322, 0.0008, 0.5543], ["Ga", 0.666, 0.1653, 0.5567], ["Ga", 0.832, 0.4989, 0.5573], ["Ga", 0.0009, 0.8293, 0.5564], ["Ga", 0.0009, 0.3349, 0.5563], ["N", 0.0, 0.5, 0.5425], ["N", 0.1667, 0.8333, 0.5425], ["N", 0.0, 0.0, 0.5425], ["N", 0.1667, 0.3333, 0.5425], ["N", 0.3333, 0.6667, 0.5425], ["N", 0.3333, 0.1667, 0.5425], ["N", 0.5, 0.5, 0.5425], ["N", 0.6667, 0.8333, 0.5425], ["N", 0.5, 0.0, 0.5425], ["N", 0.6667, 0.3333, 0.5425], ["N", 0.8333, 0.6667, 0.5425], ["N", 0.8333, 0.1667, 0.5425], ["Ga", 0.0, 0.5, 0.4997], ["Ga", 0.1667, 0.8333, 0.4997], ["Ga", 0.0, 0.0, 0.4997], ["Ga", 0.1667, 0.3333, 0.4997], ["Ga", 0.3333, 0.6667, 0.4997], ["Ga", 0.3333, 0.1667, 0.4997], ["Ga", 0.5, 0.5, 0.4997], ["Ga", 0.6667, 0.8333, 0.4997], ["Ga", 0.5, 0.0, 0.4997], ["Ga", 0.6667, 0.3333, 0.4997], ["Ga", 0.8333, 0.6667, 0.4997], ["Ga", 0.8333, 0.1667, 0.4997], ["N", 0.1667, 0.6667, 0.4857], ["N", 0.3333, 1.0, 0.4857], ["N", 0.1667, 0.1667, 0.4857], ["N", 0.3333, 0.5, 0.4857], ["N", 0.5, 0.8333, 0.4857], ["N", 0.5, 0.3333, 0.4857], ["N", 0.6667, 0.6667, 0.4857], ["N", 0.8333, 1.0, 0.4857], ["N", 0.6667, 0.1667, 0.4857], ["N", 0.8333, 0.5, 0.4857], ["N", 0.0, 0.8333, 0.4857], ["N", 1.0, 0.3333, 0.4857], ["Ga", 0.1667, 0.6667, 0.4429], ["Ga", 0.3333, 1.0, 0.4429], ["Ga", 0.1667, 0.1667, 0.4429], ["Ga", 0.3333, 0.5, 0.4429], ["Ga", 0.5, 0.8333, 0.4429], ["Ga", 0.5, 0.3333, 0.4429], ["Ga", 0.6667, 0.6667, 0.4429], ["Ga", 0.8333, 1.0, 0.4429], ["Ga", 0.6667, 0.1667, 0.4429], ["Ga", 0.8333, 0.5, 0.4429], ["Ga", 0.0, 0.8333, 0.4429], ["Ga", 1.0, 0.3333, 0.4429], ["N", 0.0, 0.5, 0.4289], ["N", 0.1667, 0.8333, 0.4289], ["N", 0.0, 0.0, 0.4289], ["N", 0.1667, 0.3333, 0.4289], ["N", 0.3333, 0.6667, 0.4289], ["N", 0.3333, 0.1667, 0.4289], ["N", 0.5, 0.5, 0.4289], ["N", 0.6667, 0.8333, 0.4289], ["N", 0.5, 0.0, 0.4289], ["N", 0.6667, 0.3333, 0.4289], ["N", 0.8333, 0.6667, 0.4289], ["N", 0.8333, 0.1667, 0.4289], ["Ga", 0.0, 0.5, 0.3862], ["Ga", 0.1667, 0.8333, 0.3862], ["Ga", 0.0, 0.0, 0.3862], ["Ga", 0.1667, 0.3333, 0.3862], ["Ga", 0.3333, 0.6667, 0.3862], ["Ga", 0.3333, 0.1667, 0.3862], ["Ga", 0.5, 0.5, 0.3862], ["Ga", 0.6667, 0.8333, 0.3862], ["Ga", 0.5, 0.0, 0.3862], ["Ga", 0.6667, 0.3333, 0.3862], ["Ga", 0.8333, 0.6667, 0.3862], ["Ga", 0.8333, 0.1667, 0.3862], ["N", 0.1667, 0.6667, 0.3722], ["N", 0.3333, 1.0, 0.3722], ["N", 0.1667, 0.1667, 0.3722], ["N", 0.3333, 0.5, 0.3722], ["N", 0.5, 0.8333, 0.3722], ["N", 0.5, 0.3333, 0.3722], ["N", 0.6667, 0.6667, 0.3722], ["N", 0.8333, 1.0, 0.3722], ["N", 0.6667, 0.1667, 0.3722], ["N", 0.8333, 0.5, 0.3722], ["N", 0.0, 0.8333, 0.3722], ["N", 1.0, 0.3333, 0.3722], ["H", 0.3333, 1.0, 0.3499], ["H", 0.1667, 0.1667, 0.3499], ["H", 0.3333, 0.5, 0.3499], ["H", 0.5, 0.8333, 0.3499], ["H", 0.6667, 0.6667, 0.3499], ["H", 0.6667, 0.1667, 0.3499], ["H", 0.8333, 0.5, 0.3499], ["H", 0.0, 0.8333, 0.3499], ["H", 1.0, 0.3333, 0.3499], ["Ga", 0.0034, 0.5054, 0.9977], ["Ga", 0.1706, 0.8454, 0.0005], ["Ga", 0.0003, 0.0023, 0.0011], ["Ga", 0.1666, 0.3331, 0.0073], ["Ga", 0.3351, 0.6692, 0.0007], ["Ga", 0.3373, 0.1771, 0.9999], ["Ga", 0.502, 0.5042, 0.0014], ["Ga", 0.6696, 0.8371, 0.9999], ["Ga", 0.4985, 0.9999, 0.9963], ["Ga", 0.6667, 0.3351, 0.9976], ["Ga", 0.8434, 0.6685, 0.004], ["Ga", 0.8291, 0.1656, 0.9977], ["N", 0.1681, 0.6728, 0.0134], ["N", 0.3393, 0.01, 0.0136], ["N", 0.1677, 0.168, 0.0157], ["N", 0.3338, 0.501, 0.0148], ["N", 0.5029, 0.836, 0.0134], ["N", 0.505, 0.3398, 0.0141], ["N", 0.6714, 0.671, 0.0143], ["N", 0.833, 0.003, 0.014], ["N", 0.6648, 0.168, 0.0125], ["N", 0.8351, 0.4958, 0.0142], ["N", 0.0041, 0.8394, 0.0157], ["N", 0.9988, 0.3348, 0.0123], ["Ga", 0.1663, 0.6674, 0.0562], ["Ga", 0.3352, 0.0015, 0.0562], ["Ga", 0.1671, 0.1652, 0.058], ["Ga", 0.3349, 0.5016, 0.0579], ["Ga", 0.5011, 0.835, 0.0562], ["Ga", 0.5014, 0.3338, 0.0566], ["Ga", 0.6674, 0.6679, 0.057], ["Ga", 0.833, 0.0005, 0.0565], ["Ga", 0.6656, 0.1665, 0.0554], ["Ga", 0.8329, 0.4978, 0.0567], ["Ga", 0.0013, 0.8345, 0.0577], ["Ga", 0.9974, 0.3333, 0.0567], ["N", 0.0, 0.5, 0.0707], ["N", 0.1667, 0.8333, 0.0707], ["N", 0.0, 0.0, 0.0707], ["N", 0.1667, 0.3333, 0.0707], ["N", 0.3333, 0.6667, 0.0707], ["N", 0.3333, 0.1667, 0.0707], ["N", 0.5, 0.5, 0.0707], ["N", 0.6667, 0.8333, 0.0707], ["N", 0.5, 0.0, 0.0707], ["N", 0.6667, 0.3333, 0.0707], ["N", 0.8333, 0.6667, 0.0707], ["N", 0.8333, 0.1667, 0.0707], ["Ga", 0.0, 0.5, 0.1135], ["Ga", 0.1667, 0.8333, 0.1135], ["Ga", 0.0, 0.0, 0.1135], ["Ga", 0.1667, 0.3333, 0.1135], ["Ga", 0.3333, 0.6667, 0.1135], ["Ga", 0.3333, 0.1667, 0.1135], ["Ga", 0.5, 0.5, 0.1135], ["Ga", 0.6667, 0.8333, 0.1135], ["Ga", 0.5, 0.0, 0.1135], ["Ga", 0.6667, 0.3333, 0.1135], ["Ga", 0.8333, 0.6667, 0.1135], ["Ga", 0.8333, 0.1667, 0.1135], ["N", 0.1667, 0.6667, 0.1275], ["N", 0.3333, 1.0, 0.1275], ["N", 0.1667, 0.1667, 0.1275], ["N", 0.3333, 0.5, 0.1275], ["N", 0.5, 0.8333, 0.1275], ["N", 0.5, 0.3333, 0.1275], ["N", 0.6667, 0.6667, 0.1275], ["N", 0.8333, 1.0, 0.1275], ["N", 0.6667, 0.1667, 0.1275], ["N", 0.8333, 0.5, 0.1275], ["N", 0.0, 0.8333, 0.1275], ["N", 1.0, 0.3333, 0.1275], ["Ga", 0.1667, 0.6667, 0.1703], ["Ga", 0.3333, 1.0, 0.1703], ["Ga", 0.1667, 0.1667, 0.1703], ["Ga", 0.3333, 0.5, 0.1703], ["Ga", 0.5, 0.8333, 0.1703], ["Ga", 0.5, 0.3333, 0.1703], ["Ga", 0.6667, 0.6667, 0.1703], ["Ga", 0.8333, 1.0, 0.1703], ["Ga", 0.6667, 0.1667, 0.1703], ["Ga", 0.8333, 0.5, 0.1703], ["Ga", 0.0, 0.8333, 0.1703], ["Ga", 1.0, 0.3333, 0.1703], ["N", 0.0, 0.5, 0.1843], ["N", 0.1667, 0.8333, 0.1843], ["N", 0.0, 0.0, 0.1843], ["N", 0.1667, 0.3333, 0.1843], ["N", 0.3333, 0.6667, 0.1843], ["N", 0.3333, 0.1667, 0.1843], ["N", 0.5, 0.5, 0.1843], ["N", 0.6667, 0.8333, 0.1843], ["N", 0.5, 0.0, 0.1843], ["N", 0.6667, 0.3333, 0.1843], ["N", 0.8333, 0.6667, 0.1843], ["N", 0.8333, 0.1667, 0.1843], ["Ga", 0.0, 0.5, 0.227], ["Ga", 0.1667, 0.8333, 0.227], ["Ga", 0.0, 0.0, 0.227], ["Ga", 0.1667, 0.3333, 0.227], ["Ga", 0.3333, 0.6667, 0.227], ["Ga", 0.3333, 0.1667, 0.227], ["Ga", 0.5, 0.5, 0.227], ["Ga", 0.6667, 0.8333, 0.227], ["Ga", 0.5, 0.0, 0.227], ["Ga", 0.6667, 0.3333, 0.227], ["Ga", 0.8333, 0.6667, 0.227], ["Ga", 0.8333, 0.1667, 0.227], ["N", 0.1667, 0.6667, 0.241], ["N", 0.3333, 1.0, 0.241], ["N", 0.1667, 0.1667, 0.241], ["N", 0.3333, 0.5, 0.241], ["N", 0.5, 0.8333, 0.241], ["N", 0.5, 0.3333, 0.241], ["N", 0.6667, 0.6667, 0.241], ["N", 0.8333, 1.0, 0.241], ["N", 0.6667, 0.1667, 0.241], ["N", 0.8333, 0.5, 0.241], ["N", 0.0, 0.8333, 0.241], ["N", 1.0, 0.3333, 0.241], ["H", 0.3333, 1.0, 0.2633], ["H", 0.1667, 0.1667, 0.2633], ["H", 0.3333, 0.5, 0.2633], ["H", 0.5, 0.8333, 0.2633], ["H", 0.6667, 0.6667, 0.2633], ["H", 0.6667, 0.1667, 0.2633], ["H", 0.8333, 0.5, 0.2633], ["H", 0.0, 0.8333, 0.2633], ["H", 1.0, 0.3333, 0.2633], ["Sm", 0.7481, 0.4966, 0.8115], ["O", 0.3122, 0.1321, 0.7723], ["O", 0.6741, 0.8363, 0.7724], ["Sm", 0.0005, 0.3563, 0.682], ["O", 0.8361, 0.1941, 0.712], ["O", 0.702, 0.8939, 0.6484], ["O", 0.4949, 0.3409, 0.7015], ["O", 0.3295, 0.2253, 0.9615], ["O", 0.0715, 0.3691, 0.7604], ["O", 0.3161, 0.6983, 0.9025], ["Sm", 0.2313, 0.5283, 0.8717], ["Sm", 0.0923, 0.0867, 0.6829], ["O", 0.0357, 0.7527, 0.7364], ["O", 0.5894, 0.8587, 0.702], ["Sm", 0.6427, 0.6248, 0.8713], ["O", 0.9968, 0.9315, 0.844], ["Ga", 0.6254, 0.9249, 0.8639], ["Sm", 0.6918, 0.7474, 0.6796], ["O", 0.4842, 0.982, 0.6563], ["O", 0.7815, 0.0455, 0.8403], ["O", 0.1917, 0.8119, 0.6581], ["O", 0.5553, 0.5211, 0.6538], ["Sm", 0.7882, 0.25, 0.8636], ["O", 0.3404, 0.7913, 0.731], ["Sm", 0.4242, 0.1287, 0.6833], ["Sm", 0.3538, 0.4251, 0.6782], ["O", 0.0348, 0.6921, 0.9051], ["O", 0.1803, 0.877, 0.9608], ["O", 0.5682, 0.0456, 0.8779], ["Sm", 0.476, 0.6897, 0.9264], ["O", 0.1545, 0.3236, 0.6537], ["O", 0.4312, 0.5084, 0.8968], ["Sm", 0.8599, 0.8162, 0.7431], ["O", 0.144, 0.8273, 0.7917], ["O", 0.4367, 0.9501, 0.782], ["Sm", 0.5349, 0.1716, 0.7869], ["O", 0.0444, 0.0568, 0.9031], ["O", 0.1463, 0.6315, 0.8428], ["Sm", 0.3117, 0.8063, 0.817], ["O", 0.3321, 0.2151, 0.8336], ["Ga", 0.7047, 0.6673, 0.9511], ["O", 0.8948, 0.9132, 0.6993], ["Sm", 0.0422, 0.757, 0.8606], ["O", 0.2656, 0.9427, 0.8452], ["Sm", 0.1049, 0.4361, 0.808], ["Sm", 0.1676, 0.2249, 0.7565], ["Sm", 0.8608, 0.013, 0.9304], ["O", 0.2973, 0.6358, 0.787], ["O", 0.7279, 0.1391, 0.7746], ["Sm", 0.4895, 0.3639, 0.9292], ["O", 0.5193, 0.5358, 0.961], ["O", 0.5031, 0.7912, 0.837], ["Ga", 0.3791, 0.3793, 0.8173], ["O", 0.8548, 0.6648, 0.9638], ["O", 0.0216, 0.3447, 0.8576], ["Sm", 0.0233, 0.67, 0.6881], ["O", 0.5041, 0.0762, 0.723], ["O", 0.961, 0.4949, 0.6536], ["O", 0.8729, 0.1849, 0.6509], ["O", 0.8306, 0.6775, 0.7821], ["O", 0.9468, 0.5017, 0.7892], ["Sm", 0.188, 0.0458, 0.9344], ["Sm", 0.84, 0.0427, 0.7941], ["Sm", 0.8532, 0.5161, 0.9272], ["O", 0.1625, 0.2693, 0.7102], ["Sm", 0.1534, 0.0244, 0.8104], ["O", 0.6593, 0.3728, 0.7673], ["O", 0.066, 0.2004, 0.8101], ["O", 0.382, 0.425, 0.7773], ["O", 0.8447, 0.6739, 0.6573], ["O", 0.0134, 0.0239, 0.962], ["Sm", 0.9928, 0.1172, 0.862], ["O", 0.0129, 0.523, 0.9576], ["Ga", 0.9953, 0.6769, 0.774], ["O", 0.8212, 0.6055, 0.8535], ["Sm", 0.2665, 0.9374, 0.7457], ["O", 0.6561, 0.3364, 0.9565], ["O", 0.8642, 0.4612, 0.7086], ["Sm", 0.6958, 0.0582, 0.6773], ["O", 0.4919, 0.9849, 0.9565], ["Sm", 0.193, 0.7132, 0.9382], ["O", 0.9985, 0.0115, 0.7679], ["O", 0.6592, 0.8193, 0.8916], ["Sm", 0.8441, 0.3341, 0.7472], ["Sm", 0.2544, 0.5659, 0.74], ["O", 0.7155, 0.6245, 0.7165], ["O", 0.8105, 0.1482, 0.958], ["Sm", 0.6457, 0.1447, 0.9288], ["Sm", 0.5028, 0.6668, 0.8002], ["O", 0.8262, 0.1311, 0.8973], ["O", 0.2911, 0.1711, 0.6536], ["O", 0.6257, 0.2688, 0.6537], ["O", 0.3315, 0.6552, 0.9614], ["Sm", 0.5672, 0.9394, 0.7446], ["O", 0.6944, 0.583, 0.9154], ["O", 0.3042, 0.4816, 0.8322], ["O", 0.3746, 0.6305, 0.653], ["O", 0.2202, 0.0288, 0.7078], ["Sm", 0.5458, 0.46, 0.7406], ["Sm", 0.4362, 0.1335, 0.863], ["O", 0.1591, 0.5746, 0.6985], ["O", 0.5669, 0.5285, 0.8252], ["O", 0.4182, 0.5468, 0.719], ["O", 0.7229, 0.3341, 0.8991], ["Sm", 0.3648, 0.7754, 0.6818], ["Sm", 0.7058, 0.4575, 0.6784], ["O", 0.3878, 0.1643, 0.9065], ["O", 0.6308, 0.2636, 0.8306], ["O", 0.6856, 0.8225, 0.9573]]}, "structure_after_r2scan": {"lattice_angstrom": [[9.567, 5.524, 0.0], [-9.567, 5.524, 0.0], [0.0, 0.0, 45.756]], "sites_fractional": [["Ga", 0.9957, 0.5, 0.6144], ["Ga", 0.1747, 0.8301, 0.6163], ["Ga", 0.9996, 0.9956, 0.6032], ["Ga", 0.1639, 0.3349, 0.6123], ["Ga", 0.3415, 0.6566, 0.6132], ["Ga", 0.3291, 0.1684, 0.6135], ["Ga", 0.5115, 0.502, 0.6122], ["Ga", 0.6692, 0.8387, 0.6096], ["Ga", 0.4962, 0.9951, 0.613], ["Ga", 0.6621, 0.3173, 0.6136], ["Ga", 0.8338, 0.6656, 0.6157], ["Ga", 0.847, 0.1691, 0.6114], ["N", 0.1716, 0.663, 0.6007], ["N", 0.3318, 0.0013, 0.5999], ["N", 0.1642, 0.1669, 0.5979], ["N", 0.3388, 0.4922, 0.5981], ["N", 0.4969, 0.8305, 0.5981], ["N", 0.5006, 0.3281, 0.5992], ["N", 0.6738, 0.6719, 0.5985], ["N", 0.8384, 0.0023, 0.5955], ["N", 0.6702, 0.1569, 0.5991], ["N", 0.8253, 0.4955, 0.5999], ["N", 0.0051, 0.8289, 0.6003], ["N", 0.0028, 0.3403, 0.5976], ["Ga", 0.1674, 0.6656, 0.5577], ["Ga", 0.3328, 1.0, 0.5572], ["Ga", 0.1688, 0.1694, 0.5553], ["Ga", 0.3344, 0.4995, 0.5563], ["Ga", 0.4985, 0.833, 0.5561], ["Ga", 0.5005, 0.3328, 0.5568], ["Ga", 0.6679, 0.6669, 0.5564], ["Ga", 0.8323, 0.0008, 0.554], ["Ga", 0.6668, 0.1653, 0.5567], ["Ga", 0.8318, 0.4989, 0.5574], ["Ga", 0.0006, 0.8292, 0.5563], ["Ga", 0.0005, 0.3351, 0.556], ["N", 0.0, 0.5, 0.5425], ["N", 0.1667, 0.8333, 0.5425], ["N", 0.0, 0.0, 0.5425], ["N", 0.1667, 0.3333, 0.5425], ["N", 0.3333, 0.6667, 0.5425], ["N", 0.3333, 0.1667, 0.5425], ["N", 0.5, 0.5, 0.5425], ["N", 0.6667, 0.8333, 0.5425], ["N", 0.5, 0.0, 0.5425], ["N", 0.6667, 0.3333, 0.5425], ["N", 0.8333, 0.6667, 0.5425], ["N", 0.8333, 0.1667, 0.5425], ["Ga", 0.0, 0.5, 0.4997], ["Ga", 0.1667, 0.8333, 0.4997], ["Ga", 0.0, 0.0, 0.4997], ["Ga", 0.1667, 0.3333, 0.4997], ["Ga", 0.3333, 0.6667, 0.4997], ["Ga", 0.3333, 0.1667, 0.4997], ["Ga", 0.5, 0.5, 0.4997], ["Ga", 0.6667, 0.8333, 0.4997], ["Ga", 0.5, 0.0, 0.4997], ["Ga", 0.6667, 0.3333, 0.4997], ["Ga", 0.8333, 0.6667, 0.4997], ["Ga", 0.8333, 0.1667, 0.4997], ["N", 0.1667, 0.6667, 0.4857], ["N", 0.3333, 1.0, 0.4857], ["N", 0.1667, 0.1667, 0.4857], ["N", 0.3333, 0.5, 0.4857], ["N", 0.5, 0.8333, 0.4857], ["N", 0.5, 0.3333, 0.4857], ["N", 0.6667, 0.6667, 0.4857], ["N", 0.8333, 1.0, 0.4857], ["N", 0.6667, 0.1667, 0.4857], ["N", 0.8333, 0.5, 0.4857], ["N", 0.0, 0.8333, 0.4857], ["N", 1.0, 0.3333, 0.4857], ["Ga", 0.1667, 0.6667, 0.4429], ["Ga", 0.3333, 1.0, 0.4429], ["Ga", 0.1667, 0.1667, 0.4429], ["Ga", 0.3333, 0.5, 0.4429], ["Ga", 0.5, 0.8333, 0.4429], ["Ga", 0.5, 0.3333, 0.4429], ["Ga", 0.6667, 0.6667, 0.4429], ["Ga", 0.8333, 1.0, 0.4429], ["Ga", 0.6667, 0.1667, 0.4429], ["Ga", 0.8333, 0.5, 0.4429], ["Ga", 0.0, 0.8333, 0.4429], ["Ga", 1.0, 0.3333, 0.4429], ["N", 0.0, 0.5, 0.4289], ["N", 0.1667, 0.8333, 0.4289], ["N", 0.0, 0.0, 0.4289], ["N", 0.1667, 0.3333, 0.4289], ["N", 0.3333, 0.6667, 0.4289], ["N", 0.3333, 0.1667, 0.4289], ["N", 0.5, 0.5, 0.4289], ["N", 0.6667, 0.8333, 0.4289], ["N", 0.5, 0.0, 0.4289], ["N", 0.6667, 0.3333, 0.4289], ["N", 0.8333, 0.6667, 0.4289], ["N", 0.8333, 0.1667, 0.4289], ["Ga", 0.0, 0.5, 0.3862], ["Ga", 0.1667, 0.8333, 0.3862], ["Ga", 0.0, 0.0, 0.3862], ["Ga", 0.1667, 0.3333, 0.3862], ["Ga", 0.3333, 0.6667, 0.3862], ["Ga", 0.3333, 0.1667, 0.3862], ["Ga", 0.5, 0.5, 0.3862], ["Ga", 0.6667, 0.8333, 0.3862], ["Ga", 0.5, 0.0, 0.3862], ["Ga", 0.6667, 0.3333, 0.3862], ["Ga", 0.8333, 0.6667, 0.3862], ["Ga", 0.8333, 0.1667, 0.3862], ["N", 0.1667, 0.6667, 0.3722], ["N", 0.3333, 1.0, 0.3722], ["N", 0.1667, 0.1667, 0.3722], ["N", 0.3333, 0.5, 0.3722], ["N", 0.5, 0.8333, 0.3722], ["N", 0.5, 0.3333, 0.3722], ["N", 0.6667, 0.6667, 0.3722], ["N", 0.8333, 1.0, 0.3722], ["N", 0.6667, 0.1667, 0.3722], ["N", 0.8333, 0.5, 0.3722], ["N", 0.0, 0.8333, 0.3722], ["N", 1.0, 0.3333, 0.3722], ["H", 0.3333, 1.0, 0.3499], ["H", 0.1667, 0.1667, 0.3499], ["H", 0.3333, 0.5, 0.3499], ["H", 0.5, 0.8333, 0.3499], ["H", 0.6667, 0.6667, 0.3499], ["H", 0.6667, 0.1667, 0.3499], ["H", 0.8333, 0.5, 0.3499], ["H", 0.0, 0.8333, 0.3499], ["H", 1.0, 0.3333, 0.3499], ["Ga", 0.001, 0.5046, 0.997], ["Ga", 0.1669, 0.8479, 0.0025], ["Ga", 0.9956, 0.0027, 0.0017], ["Ga", 0.1659, 0.3317, 0.0061], ["Ga", 0.3303, 0.6642, 0.0011], ["Ga", 0.335, 0.1784, 0.0004], ["Ga", 0.5009, 0.5044, 0.0021], ["Ga", 0.6693, 0.8376, 0.0017], ["Ga", 0.4924, 0.9919, 0.9978], ["Ga", 0.6648, 0.3365, 0.9988], ["Ga", 0.842, 0.6678, 0.0043], ["Ga", 0.8258, 0.1667, 0.9983], ["N", 0.1655, 0.6736, 0.0134], ["N", 0.3385, 0.0114, 0.0143], ["N", 0.165, 0.1667, 0.0161], ["N", 0.3319, 0.4988, 0.0154], ["N", 0.4989, 0.8306, 0.0142], ["N", 0.503, 0.34, 0.0148], ["N", 0.6713, 0.6707, 0.015], ["N", 0.8301, 0.0052, 0.0151], ["N", 0.6587, 0.1656, 0.0129], ["N", 0.8346, 0.496, 0.0145], ["N", 0.9993, 0.8398, 0.0165], ["N", 0.9988, 0.3356, 0.0122], ["Ga", 0.1657, 0.6672, 0.0562], ["Ga", 0.3354, 0.0022, 0.0565], ["Ga", 0.1668, 0.1655, 0.058], ["Ga", 0.3342, 0.5008, 0.0579], ["Ga", 0.5002, 0.8339, 0.0567], ["Ga", 0.501, 0.3338, 0.0569], ["Ga", 0.6675, 0.6677, 0.0573], ["Ga", 0.8328, 0.001, 0.057], ["Ga", 0.6646, 0.1661, 0.0556], ["Ga", 0.8332, 0.498, 0.0568], ["Ga", 0.0003, 0.8345, 0.0581], ["Ga", 0.9978, 0.3335, 0.0563], ["N", 0.0, 0.5, 0.0707], ["N", 0.1667, 0.8333, 0.0707], ["N", 0.0, 0.0, 0.0707], ["N", 0.1667, 0.3333, 0.0707], ["N", 0.3333, 0.6667, 0.0707], ["N", 0.3333, 0.1667, 0.0707], ["N", 0.5, 0.5, 0.0707], ["N", 0.6667, 0.8333, 0.0707], ["N", 0.5, 0.0, 0.0707], ["N", 0.6667, 0.3333, 0.0707], ["N", 0.8333, 0.6667, 0.0707], ["N", 0.8333, 0.1667, 0.0707], ["Ga", 0.0, 0.5, 0.1135], ["Ga", 0.1667, 0.8333, 0.1135], ["Ga", 0.0, 0.0, 0.1135], ["Ga", 0.1667, 0.3333, 0.1135], ["Ga", 0.3333, 0.6667, 0.1135], ["Ga", 0.3333, 0.1667, 0.1135], ["Ga", 0.5, 0.5, 0.1135], ["Ga", 0.6667, 0.8333, 0.1135], ["Ga", 0.5, 0.0, 0.1135], ["Ga", 0.6667, 0.3333, 0.1135], ["Ga", 0.8333, 0.6667, 0.1135], ["Ga", 0.8333, 0.1667, 0.1135], ["N", 0.1667, 0.6667, 0.1275], ["N", 0.3333, 1.0, 0.1275], ["N", 0.1667, 0.1667, 0.1275], ["N", 0.3333, 0.5, 0.1275], ["N", 0.5, 0.8333, 0.1275], ["N", 0.5, 0.3333, 0.1275], ["N", 0.6667, 0.6667, 0.1275], ["N", 0.8333, 1.0, 0.1275], ["N", 0.6667, 0.1667, 0.1275], ["N", 0.8333, 0.5, 0.1275], ["N", 0.0, 0.8333, 0.1275], ["N", 1.0, 0.3333, 0.1275], ["Ga", 0.1667, 0.6667, 0.1703], ["Ga", 0.3333, 1.0, 0.1703], ["Ga", 0.1667, 0.1667, 0.1703], ["Ga", 0.3333, 0.5, 0.1703], ["Ga", 0.5, 0.8333, 0.1703], ["Ga", 0.5, 0.3333, 0.1703], ["Ga", 0.6667, 0.6667, 0.1703], ["Ga", 0.8333, 1.0, 0.1703], ["Ga", 0.6667, 0.1667, 0.1703], ["Ga", 0.8333, 0.5, 0.1703], ["Ga", 0.0, 0.8333, 0.1703], ["Ga", 1.0, 0.3333, 0.1703], ["N", 0.0, 0.5, 0.1843], ["N", 0.1667, 0.8333, 0.1843], ["N", 0.0, 0.0, 0.1843], ["N", 0.1667, 0.3333, 0.1843], ["N", 0.3333, 0.6667, 0.1843], ["N", 0.3333, 0.1667, 0.1843], ["N", 0.5, 0.5, 0.1843], ["N", 0.6667, 0.8333, 0.1843], ["N", 0.5, 0.0, 0.1843], ["N", 0.6667, 0.3333, 0.1843], ["N", 0.8333, 0.6667, 0.1843], ["N", 0.8333, 0.1667, 0.1843], ["Ga", 0.0, 0.5, 0.227], ["Ga", 0.1667, 0.8333, 0.227], ["Ga", 0.0, 0.0, 0.227], ["Ga", 0.1667, 0.3333, 0.227], ["Ga", 0.3333, 0.6667, 0.227], ["Ga", 0.3333, 0.1667, 0.227], ["Ga", 0.5, 0.5, 0.227], ["Ga", 0.6667, 0.8333, 0.227], ["Ga", 0.5, 0.0, 0.227], ["Ga", 0.6667, 0.3333, 0.227], ["Ga", 0.8333, 0.6667, 0.227], ["Ga", 0.8333, 0.1667, 0.227], ["N", 0.1667, 0.6667, 0.241], ["N", 0.3333, 1.0, 0.241], ["N", 0.1667, 0.1667, 0.241], ["N", 0.3333, 0.5, 0.241], ["N", 0.5, 0.8333, 0.241], ["N", 0.5, 0.3333, 0.241], ["N", 0.6667, 0.6667, 0.241], ["N", 0.8333, 1.0, 0.241], ["N", 0.6667, 0.1667, 0.241], ["N", 0.8333, 0.5, 0.241], ["N", 0.0, 0.8333, 0.241], ["N", 1.0, 0.3333, 0.241], ["H", 0.3333, 1.0, 0.2633], ["H", 0.1667, 0.1667, 0.2633], ["H", 0.3333, 0.5, 0.2633], ["H", 0.5, 0.8333, 0.2633], ["H", 0.6667, 0.6667, 0.2633], ["H", 0.6667, 0.1667, 0.2633], ["H", 0.8333, 0.5, 0.2633], ["H", 0.0, 0.8333, 0.2633], ["H", 1.0, 0.3333, 0.2633], ["Sm", 0.7416, 0.5023, 0.8136], ["O", 0.315, 0.1527, 0.7739], ["O", 0.6772, 0.8442, 0.7692], ["Sm", 0.9992, 0.3622, 0.6843], ["O", 0.8054, 0.1803, 0.7138], ["O", 0.7043, 0.8929, 0.6468], ["O", 0.4885, 0.3376, 0.6997], ["O", 0.3234, 0.237, 0.963], ["O", 0.0729, 0.3946, 0.7588], ["O", 0.33, 0.7329, 0.9035], ["Sm", 0.2228, 0.5365, 0.8775], ["Sm", 0.0733, 0.084, 0.6798], ["O", 0.0292, 0.7487, 0.7396], ["O", 0.5831, 0.8685, 0.6997], ["Sm", 0.6318, 0.6457, 0.87], ["O", 0.9762, 0.9432, 0.8422], ["Ga", 0.6454, 0.9457, 0.867], ["Sm", 0.6663, 0.7346, 0.6797], ["O", 0.4749, 0.9811, 0.6534], ["O", 0.8055, 0.0759, 0.8459], ["O", 0.1878, 0.8202, 0.6561], ["O", 0.5564, 0.5138, 0.6514], ["Sm", 0.7718, 0.2579, 0.8633], ["O", 0.3485, 0.8125, 0.7295], ["Sm", 0.4109, 0.1181, 0.6839], ["Sm", 0.3514, 0.4226, 0.6763], ["O", 0.037, 0.7033, 0.9059], ["O", 0.1679, 0.8884, 0.9639], ["O", 0.5301, 0.0189, 0.8618], ["Sm", 0.4797, 0.7072, 0.9301], ["O", 0.1558, 0.3404, 0.6516], ["O", 0.4221, 0.5186, 0.8985], ["Sm", 0.8531, 0.8193, 0.7431], ["O", 0.1512, 0.8308, 0.7951], ["O", 0.4449, 0.9496, 0.7842], ["Sm", 0.532, 0.1764, 0.7859], ["O", 0.0456, 0.0988, 0.9042], ["O", 0.1545, 0.6497, 0.8452], ["Sm", 0.3488, 0.837, 0.8257], ["O", 0.2889, 0.2239, 0.8402], ["Ga", 0.7069, 0.6773, 0.9525], ["O", 0.8811, 0.9077, 0.698], ["Sm", 0.0385, 0.7656, 0.8603], ["O", 0.2545, 0.9587, 0.8467], ["Sm", 0.1076, 0.4612, 0.8091], ["Sm", 0.1564, 0.2365, 0.7573], ["Sm", 0.8432, 0.025, 0.9295], ["O", 0.3044, 0.6545, 0.7899], ["O", 0.7376, 0.1492, 0.7781], ["Sm", 0.4857, 0.3755, 0.9278], ["O", 0.5225, 0.5441, 0.9625], ["O", 0.5621, 0.7937, 0.8393], ["Ga", 0.3593, 0.3843, 0.8193], ["O", 0.8547, 0.668, 0.9642], ["O", 0.0088, 0.3596, 0.8622], ["Sm", 0.0213, 0.6906, 0.6893], ["O", 0.4935, 0.1055, 0.7305], ["O", 0.9573, 0.4963, 0.6531], ["O", 0.8935, 0.1764, 0.6502], ["O", 0.8341, 0.6999, 0.7868], ["O", 0.9434, 0.5147, 0.7925], ["Sm", 0.1753, 0.0536, 0.9354], ["Sm", 0.8339, 0.0333, 0.7988], ["Sm", 0.8446, 0.5202, 0.9253], ["O", 0.1488, 0.2689, 0.7086], ["Sm", 0.1476, 0.0253, 0.8098], ["O", 0.6687, 0.3889, 0.7675], ["O", 0.0659, 0.2236, 0.8074], ["O", 0.3665, 0.4327, 0.7789], ["O", 0.8442, 0.6794, 0.6561], ["O", 0.9984, 0.0332, 0.9632], ["Sm", 0.0396, 0.1623, 0.8589], ["O", 0.0048, 0.5228, 0.9571], ["Ga", 0.9939, 0.69, 0.7781], ["O", 0.811, 0.6069, 0.8575], ["Sm", 0.262, 0.9401, 0.748], ["O", 0.6507, 0.3451, 0.9583], ["O", 0.8728, 0.4649, 0.7079], ["Sm", 0.6945, 0.0655, 0.6727], ["O", 0.4642, 0.946, 0.9585], ["Sm", 0.1964, 0.7311, 0.9408], ["O", 0.9999, 0.0149, 0.7693], ["O", 0.6698, 0.8435, 0.8964], ["Sm", 0.8465, 0.3488, 0.7494], ["Sm", 0.2663, 0.5875, 0.7409], ["O", 0.7155, 0.616, 0.7166], ["O", 0.7924, 0.1556, 0.9595], ["Sm", 0.604, 0.1434, 0.9327], ["Sm", 0.5116, 0.6742, 0.7979], ["O", 0.7463, 0.1212, 0.9009], ["O", 0.2907, 0.1782, 0.6526], ["O", 0.6329, 0.2591, 0.6528], ["O", 0.3083, 0.629, 0.9623], ["Sm", 0.589, 0.9708, 0.7425], ["O", 0.692, 0.6036, 0.916], ["O", 0.2969, 0.4915, 0.8371], ["O", 0.3915, 0.6369, 0.6512], ["O", 0.1968, 0.0072, 0.7058], ["Sm", 0.5352, 0.45, 0.7406], ["Sm", 0.4312, 0.1546, 0.8645], ["O", 0.1607, 0.5858, 0.6983], ["O", 0.5496, 0.5185, 0.8256], ["O", 0.4276, 0.5612, 0.717], ["O", 0.6653, 0.3299, 0.8979], ["Sm", 0.3587, 0.7753, 0.6796], ["Sm", 0.7103, 0.4558, 0.677], ["O", 0.3889, 0.1473, 0.9121], ["O", 0.6148, 0.2743, 0.8308], ["O", 0.6884, 0.8311, 0.9602]]}, "definitions": "The barrier for holes is the channel's valence edge less the insulator's, and that for electrons is the insulator's conduction edge less the channel's. By our own rule, the glass's valence edge passes over one filled level for every 20 anions, which in oxides usually puts it 0.2 to 0.7 eV under the highest, and with nitrogen can put it further. Its conduction edge passes over up to as many empty levels that are spread over fewer than ten atoms.", "run_times": ["r²SCAN and HSE06 on the channel's crystal in our DFT code (4 atoms): 11 s on 16 vCPUs (Intel Xeon).", "melt, quench and vibrations of the glass with PET-MAD, 6 runs (100 atoms): 1,388 to 3,920 s each on 4 vCPUs (AMD EPYC).", "r²SCAN relaxation of the glass in our DFT code, 6 runs (100 atoms): 283 to 720 s each on 16 vCPUs (Intel Xeon).", "levels of the glass in our DFT code, once with HSE06 and twice with dielectric-dependent PBE0, 6 runs (100 atoms): 407 to 651 s each on 16 vCPUs (Intel Xeon).", "melt and quench of the insulator on the channel with PET-MAD, 10 runs (277 atoms): 1,050 to 1,613 s each on 16 vCPUs (AMD EPYC).", "r²SCAN relaxation of the stack in our DFT code, 10 runs (367 atoms): 584 to 917 s each on 16 vCPUs (Intel Xeon)."]}